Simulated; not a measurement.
{"formula": "SrGa2O4", "space_group": "P2_1/c", "property": "point defect", "of": {"defect": "Ga on Sr's site", "site": ["Sr", "4e", 0.2208, 0.6089, 0.2256]}, "method": {"name": "r²SCAN supercell at one k-point, searched from several starting structures in PBEsol, relaxed in VASP, given its energies by single points in our DFT code, corrected for its size, and set against HSE06's band edges, with VASP's changes of energy in a larger supercell of 224 atoms", "program": "VASP 6.6.1 for the supercells' structures, with our DFT code for their energies, our DFT code for the band edges and the permittivity, and pydefect 0.10.1 for the correction", "known_error": "This sort of defect wasn't checked systematically, but donors' levels deeper than 0.1 eV were 0.4 eV from measured ones on average, and anion vacancies' 0.6 eV; formation energies were 0.5 eV off for Schottky and Frenkel pairs, nearly all in halides, and a like calculation of neutral oxygen vacancies was 0.8 eV off; those tests had no larger supercell. All those tests but the oxygen vacancies' had VASP's energies for the supercells, and not our DFT code's. The cells weren't relaxed again in our DFT code, which would usually change the energies only slightly. A capture's relaxation and emission peak are more sensitive to that."}, "notes": ["Only the nearest neighbours are listed, so longer bonds may be left out. An element's sites are numbered in the order in which the structure lists them. HSE06 often makes so wide a gap too narrow, by a few tenths of an eV or, in the widest, by over 2 eV, so levels may lie further from one edge or both than is given, and one just inside the true gap may be missed. The edges' error also passes into the formation energies of charged states, and of those with a shallow or localised carrier.", "The remaining notes are on the crystal's structure and ground state.", "The gap in r²SCAN is typically 20 to 30% too narrow, by our tests."], "caution": "Some of these results are doubtful; see the notes after them.", "values": {"host_band_gap_eV": 4.53, "stable_charges": [1, 0, -1], "transition_levels": [{"charges": "+1/0", "above_valence_band_eV": 2.71, "below_conduction_band_eV": 1.82}, {"charges": "0/-1", "above_valence_band_eV": 3.15, "below_conduction_band_eV": 1.38}], "formation_energy_with_fermi_level_at_valence_band_top_eV": {"+1": -0.42, "0": 2.29, "-1": 5.44}, "formation_energy_with_fermi_level_in_mid_gap_eV": 1.84, "growth_for_these_energies": {"favours_the_defect": "most", "chemical_potentials_from_elements_at_0_K_eV": {"Ga": -0.16, "Sr": -3.39}, "in_equilibrium_with": ["solid GaO from our own calculations", "solid SrGa₁₂O₁₉ from the Materials Project"]}, "opposite_growth": {"chemical_potentials_from_elements_at_0_K_eV": {"Ga": -3.8, "Sr": -5.22}, "in_equilibrium_with": ["O₂ gas at 1000 K and 1 bar", "solid Sr₃Ga₄O₉ from the Materials Project"], "adds_to_formation_energy_eV": 1.81}, "unpaired_electrons": {"+1": 0, "0": 1, "-1": 0}, "capture_of_a_carrier": {"charge_before": 0, "captures": "hole", "zero_phonon_line_eV": 2.71, "relaxation_energy_eV": 1.49, "mean_phonon_energy_meV": 44, "huang_rhys_factor": null, "classical_barrier_to_nonradiative_capture_eV": 0.25, "emission_peak_if_radiative_eV": 1.22, "emission_width_at_300_K_eV": 0.73}}, "structure": {"cell": {"a": 8.119, "b": 10.752, "c": 12.002, "beta": 131.05}, "sites": [["Sr", "4e", 0.2035, 0.1532, 0.1994], ["Sr", "4e", 0.2208, 0.6089, 0.2256], ["Ga", "4e", 0.1683, 0.1144, 0.905], ["Ga", "4e", 0.2585, 0.6142, 0.9296], ["Ga", "4e", 0.3486, 0.1371, 0.5677], ["Ga", "4e", 0.4025, 0.6348, 0.593], ["O", "4e", 0.0829, 0.5353, 0.7498], ["O", "4e", 0.1056, 0.2413, 0.4542], ["O", "4e", 0.1852, 0.7164, 0.4163], ["O", "4e", 0.2449, 0.5197, 0.0524], ["O", "4e", 0.3165, 0.0266, 0.0794], ["O", "4e", 0.3144, 0.1165, 0.8355], ["O", "4e", 0.4524, 0.135, 0.472], ["O", "4e", 0.4637, 0.7176, 0.7516]], "relaxed_in": "r²SCAN", "starting_structure": "a calculated one from the Materials Project"}, "ground_state": {"method": "r²SCAN", "program": "our DFT code", "energy_above_hull_meV_per_atom": 0, "magnetic_order": "none"}, "notes_on_the_results": {"notes": ["Charges from +1 to −1 were calculated, in a supercell of 112 atoms whose images lie 12.0 Å apart. There, at one mean-value k-point, away from Γ, VASP relaxed 37 defect structures with PBEsol, and then, with r²SCAN, the best at each charge that the defect held. A relaxation stops, often at its first step in the second functional, once it is predicted to gain under 4 meV more in the first or 8 meV in the second, and that gain is counted. One that runs out of steps may have up to 50 meV left. The size correction (after Kumagai and Oba) uses a static permittivity of 8.9 to 13.2 by axis. Each of two sites of Sr had its own search through the charges. The numbers here are for the site Sr2, on which the defect costs least in r²SCAN, to within 0.05 eV, at a charge of 0.", "Aligned by the mean electrostatic potential, HSE06's valence-band top lies 0.80 eV below r²SCAN's, and its conduction-band bottom 0.33 eV above r²SCAN's, whose gap is 3.39 eV with the supercell's settings. Unless it is said below, a deep level stays put while those edges move, so its depth changes by that edge's shift.", "The formation energies and levels are from single points in our DFT code with r²SCAN, at the same k-point, on the structures that VASP relaxed: the perfect cell's and the defect's at charges of +1, 0 and −1. The elements' energies are our DFT code's too, as the chemical potentials are. The structures, the spins, the orbitals that decide which states count, the changes in the larger supercell and the relaxation that follows a capture are VASP's. So are r²SCAN's own gap and band edges above, and the energy by which the perfect crystal traps a carrier, which therefore compares only roughly with the energies here. Any other structure's energy is VASP's, plus the two codes' difference at the nearest of those charges.", "With r²SCAN, VASP also relaxed the states that are stable or nearly so in a larger supercell, of 224 atoms whose images lie 16.1 Å apart, and corrected them likewise. That changed their energies by +0.05 eV at +1, −0.03 eV at 0 and −0.02 eV at −1. The results include those changes, while the structures, the relaxation that follows a capture and any other state's energy are the first cell's. Counting from the valence-band top, the first cell alone gave (+1/0) at 2.80 eV; (0/−1) at 3.13 eV.", "At a charge of +1, it has 5 O at 2.00 to 2.19 Å, where Sr had 5 O at 2.41 to 2.74 Å, and lies 0.3 Å off the site, and one O atom has moved 1.0 Å towards the defect's site. At a charge of 0, with one unpaired electron and 52% of the atoms' spin on one Ga, it has 3 O at 1.99 to 2.03 Å, where Sr had 5 O at 2.41 to 2.74 Å (of which 2 O are now 3.17 to 3.28 Å away), and lies 0.6 Å off the site. At a charge of −1, it has 3 O at 2.17 to 2.37 Å, where Sr had 5 O at 2.41 to 2.74 Å (of which 2 O are now 3.13 to 3.20 Å away), and lies 0.3 Å off the site.", "At a charge of 0 the defect can capture a hole from the valence-band top, which frees 2.71 eV. The atoms then move, by 10.4 amu^½ Å in mass-weighted distance, and give 1.49 eV to phonons, so the emission peaks at 1.22 eV. Of that relaxation, 0.38 eV is the correction for the cell's size, mostly for the ions' polarisation beyond it. The motion and its forces are only those within the cell. By the forces that set off that motion, the phonons' mean energy is 44 meV, and so the Huang–Rhys factor is 34. That makes the band 0.60 eV wide at half its height in the cold, and 0.73 eV at 300 K. The two states' parabolas cross 0.25 eV up, which is the classical barrier to capture without light. Any error in HSE06's gap passes into these energies. Stiff modes rule the phonons' mean energy, and far softer ones the atoms' motion, so that Huang–Rhys factor can't be trusted. The hole is taken from its band's edge, though by this method it first traps itself in this crystal, by 1.16 eV, which would lower the zero-phonon line by as much. In our tests in GaN, this method's emission peaks were 0.15 to 0.9 eV too low.", "The levels on the other site are only for information, and are from r²SCAN's energies in the first supercell, counted from HSE06's valence-band top. On Sr1 it costs 0.04 eV more in mid-gap, and has (+1/0) at 3.05 eV; (0/−1) at 3.06 eV.", "O₂ is taken as no richer than at 1000 K and 1 bar, and all else is at 0 K. With the Fermi level less than 0.42 eV above the valence-band top its energy is below zero, so it would form until it had pushed the Fermi level back."]}, "run_times": {"this_property": ["Our DFT code, r²SCAN single point (56 atoms, 16 k-points): 11 s on 16 vCPUs (AMD EPYC).", "Our DFT code, HSE06 single point with band energies (56 atoms, 8 k-points, bands at 5 k-points): 5.8 min on 32 vCPUs (AMD EPYC).", "Our DFT code, r²SCAN single point with band energies (56 atoms, 36 k-points, bands at 4 k-points): 20 s on 16 vCPUs (AMD EPYC).", "Our DFT code, r²SCAN DFPT Γ-point phonons, permittivity and Born charges with their ground state (56 atoms, 16 k-points, further k-points of its own for the field's response): 9.4 min on 16 vCPUs (AMD EPYC).", "pydefect, finite-size charge corrections, 38 runs: 2 to 4 s each on 4 vCPUs, summing to 1.8 min.", "Our DFT code, r²SCAN single point, 4 runs (112 atoms, 1 k-point): from 52 s (charged cell) to 1.8 min (spin-polarised) on 4 vCPUs (Intel Xeon), summing to 4.5 min.", "Its runs, timed or not, include those on the perfect crystal, and any on an element, but not those behind its hull of competing phases."]}}